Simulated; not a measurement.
{"formula": "RbSm(CO3)2", "space_group": "C2/c", "property": "effective masses", "method": {"name": "r²SCAN without spin–orbit coupling or phonons, as the bare bands' conductivity masses, averaged over each edge's carriers at 300 K", "program": "Our DFT code and BoltzTraP2 26.3.1"}, "notes": ["A carrier's mass is the harmonic mean over directions.", "The distance to the next band is the least at one k-point, among the states within 0.1 eV of the edge.", "Real 4f levels, which are left out, can lie within the gap, and then take the place of a band edge.", "Coordinates of k are in the reciprocal axes of the conventional cell.", "The remaining notes are on the crystal's structure and ground state.", "Sm is calculated as trivalent, with its 4f electrons held in the core, so their moment and levels are left out. Its PAW file is pslibrary's, regenerated with an added f projector that was set by agreement with VASP.", "Sm's empty 4f level may really lie below the conduction band, and narrow the gap.", "The gap in r²SCAN is usually too narrow, unless a real 4f level lies inside it."], "caution": "Some of these results are doubtful; see the notes after them.", "structure": {"cell": {"a": 8.803, "b": 9.589, "c": 7.154, "beta": 111.08}, "sites": [["Rb", "4e", 0, 0.1159, 0.25], ["Sm", "4e", 0, 0.5982, 0.25], ["C", "8f", 0.2279, 0.3786, 0.2531], ["O", "8f", 0.0865, 0.3829, 0.107], ["O", "8f", 0.1738, 0.2212, 0.73], ["O", "8f", 0.2407, 0.0212, 0.6198]], "relaxed_in": "r²SCAN", "starting_structure": "a calculated one from the Materials Project"}, "values": {"electron_mass_mₑ": 1.2, "electron_masses_by_direction_mₑ": {"at 5° from the normal to the bc plane": 0.91, "along b": 1.0, "at 5° from c": 2.6}, "electron_density_of_states_mass_mₑ": 1.3, "effective_density_of_conduction_states_at_300_K_per_cm3": 3.7e+19, "conduction_bottom_at": "zone-boundary point k = (0, 1, 0)", "distance_to_the_next_conduction_band_eV": 0.24, "hole_mass_mₑ": 4.7, "hole_masses_by_direction_mₑ": {"at 18° from [101]": 2.7, "along b": 4.8, "at 6° from [10−1]": 17}, "hole_density_of_states_mass_mₑ": 6.6, "effective_density_of_valence_states_at_300_K_per_cm3": 4.3e+20, "valence_top_at": "zone-boundary point k = (0, 1, 0)", "distance_to_the_next_valence_band_eV": 0.16}, "ground_state": {"method": "r²SCAN", "program": "our DFT code", "energy_above_hull_meV_per_atom": 0, "magnetic_order_without_4f_moments": "none"}, "notes_on_the_results": {"on_the_method": {"known_error": "We have no test on bands as narrow as its holes', whose masses depend strongly on the functional, and whose real carriers often hop as small polarons."}}, "run_times": {"this_property": ["Our DFT code, r²SCAN single point with band energies, 5 runs (20 atoms, 45 k-points): from 10 s (bands at 72 k-points) to 22 s (bands at 320 k-points) on 16 vCPUs (AMD EPYC), summing to 94 s.", "BoltzTraP2, band interpolation and Boltzmann transport (20 atoms, 6 bands, 587 irreducible k-points): 6 s on 4 vCPUs (AMD EPYC).", "Together these used 25 vCPU-minutes."]}}